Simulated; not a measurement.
{"formula": "Sr4Ti4O11", "space_group": "Pmm2", "property": "magnetic moments under pressure", "method": {"name": "r²SCAN+U (U = 1.4 eV on Ti), from cells of slightly less and more volume with the shape and atoms relaxed, at 0 K", "program": "dft", "known_error": "In our tests of r²SCAN on three strongly magnetic metals, the net moment's fall with pressure was within 12% of the measured one in two of them, but three times too small in YFe₂, and in 29 crystals whose d ln m/d ln V was 1 or more, another meta-GGA found no magnetic order in half, and typically differed by a factor of two in the rest."}, "notes": ["The remaining notes are on the crystal's structure and ground state.", "r²SCAN+U can choose the wrong magnetic order, or give one to a crystal that really has none."], "caution": "Some of these results are doubtful; see the notes after them.", "structure": {"cell": {"a": 5.548, "b": 7.81, "c": 5.554}, "sites": [["Sr", "1a", 0, 0, 0.0004], ["Sr", "1b", 0, 0.5, 0], ["Sr", "1c", 0.5, 0, 0.4956], ["Sr", "1d", 0.5, 0.5, 0.4988], ["Ti", "2g", 0, 0.2542, 0.4998], ["Ti", "2h", 0.5, 0.242, 0.9968], ["O", "1a", 0, 0, 0.5185], ["O", "1b", 0, 0.5, 0.475], ["O", "1c", 0.5, 0, 0.972], ["O", "4i", 0.2527, 0.2694, 0.7519], ["O", "4i", 0.2538, 0.2476, 0.2453]], "relaxed_in": "r²SCAN+U (U = 1.4 eV on Ti)", "starting_structure": "a calculated one from the Open Quantum Materials Database"}, "values": {"log_moment_slope_with_log_volume": 0.96, "hydrostatic_bulk_modulus_GPa": 158}, "ground_state": {"method": "r²SCAN+U", "program": "dft", "energy_above_hull_meV_per_atom": 45, "magnetic_order": "ferromagnetic", "kind_of_order_is_decided_in_this_method": false}, "notes_on_the_results": {"notes": ["With 2% less and more volume (steps of 0.02 in ln V), and the shape and atoms relaxed, in the same magnetic order, the pressure changes by +3.26 and −3.08 GPa, which is a bulk modulus of 158 GPa. Each 1% of volume changes a by 0.26%, b by 0.44% and c by 0.29%.", "The integral of the spin density's size, which is 0.12 μB per atom, changes by −1.72% when squeezed and by +2.12% when stretched, so d ln m/d ln V is 0.96. The net moment changes by −0.016 and +0.033 μB per formula unit.", "Its elastic constants didn't settle whether the structure is mechanically stable, and these results are for it with its symmetry kept.", "The remaining notes are on the crystal's structure and ground state.", "The crystal's relaxation began in space group Pm with 19 atoms in the primitive cell, and ended within 0.03 Å of the higher symmetry of space group Pmm2.", "The lowest calculated mixture of competing phases rests on the fitted energy of Ti, with which that metal's compounds are usually off by 0.1 eV for each of its atoms, and seldom by over 0.3. Alloys and other metal-rich compounds of Ti are left out in r²SCAN+U, and one of them might lower the mixture.", "The magnetic order is undecided, since the lowest states are too close to rank with confidence.", "The gap depends on the order: in r²SCAN+U and on the same k-points, another state, with opposed spins and no net moment, has a gap of 0.31 eV.", "The crystal comes out as a metal with its U, which suits insulators: a U favours moments, and an order of charges or orbitals that would open a gap can be missed."]}, "run_times": {"this_property": ["r²SCAN+U relaxation in a fixed cell, 8 runs (19 atoms, 392 k-points, spin-polarised): from 6.0 min (3 steps) to 27 min (14 steps) on 16 vCPUs, summing to 2.1 h.", "r²SCAN+U relaxation in a fixed cell (19 atoms, 392 k-points, spin-polarised, 19 steps): 91 min on 32 vCPUs (Intel Xeon).", "r²SCAN+U relaxation in a fixed cell, with its SCF unconverged (19 atoms, 392 k-points, spin-polarised): 14 min on 16 vCPUs (Intel Xeon).", "Together these used 86 vCPU-hours."]}}